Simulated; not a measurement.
{"formula": "KNaTe", "space_group": "Pnma", "property": "point defect", "of": {"defect": "Nd on Na's site"}, "method": {"name": "DD-RSH-CAM supercell at one k-point, with the atoms held where r²SCAN+rVV10 left them after a search in PBEsol, and corrected for its size, with the 4f electrons of Nd held in the core, as many as Nd³⁺ has", "program": "VASP 6.6.1, with our DFT code for the band gap and the permittivities, and pydefect 0.10.1 for the correction", "known_error": "This sort of defect wasn't checked systematically, but donors' levels deeper than 0.1 eV were 0.4 eV from measured ones on average, and anion vacancies' 0.2 eV; any level at which the 4f shell of Nd gains or loses an electron is missing, and so is any charge that needs one."}, "notes": ["Charges from +2 to 0 were calculated, in a supercell of 48 atoms whose images lie 12.5 Å apart. There, at one k-point, VASP relaxed ten defect structures with PBEsol, and then, with r²SCAN+rVV10, the best at each charge that the defect held. A relaxation stops, often at its first step in the second functional, once it is predicted to gain under 4 meV more in the first or 8 meV in the second, and that gain is counted. One that runs out of steps may have up to 50 meV left. The size correction (after Kumagai and Oba) uses a static permittivity of 7.4 to 8.1 by axis.", "Each charge's spin was chosen in PBEsol, at a k-point that splits degenerate levels, so a higher one may be the true one. Only the nearest neighbours are listed, so longer bonds may be left out.", "The remaining notes are on the crystal's structure and ground state.", "The gap in r²SCAN+rVV10 is typically 20 to 30% too narrow, by our tests.", "With spin–orbit coupling a gap in r²SCAN+rVV10 is usually too narrow, so it needn't be nearer the real one than the gap without."], "caution": "Some of these results are doubtful; see the notes after them.", "structure": {"cell": {"a": 8.491, "b": 5.106, "c": 9.186}, "sites": [["K", "4c", 0.0113, 0.25, 0.1892], ["Na", "4c", 0.1473, 0.25, 0.5747], ["Te", "4c", 0.2767, 0.25, 0.8952]], "relaxed_in": "r²SCAN+rVV10", "starting_structure": "a measured one from the Crystallography Open Database"}, "values": {"host_band_gap_eV": 3.8, "stable_charges": [2, 1, 0], "further_charges_may_be_stable": true, "transition_levels": [{"charges": "+2/+1", "above_valence_band_eV": 2.57, "below_conduction_band_eV": 1.23}, {"charges": "+1/0", "above_valence_band_eV": 3.4, "below_conduction_band_eV": 0.4}]}, "ground_state": {"method": "r²SCAN+rVV10", "program": "our DFT code", "energy_above_hull_meV_per_atom": 0, "magnetic_order": "none"}, "notes_on_the_results": {"notes": ["VASP then ran DD-RSH-CAM on three of the defect's structures and on the perfect cell, with the atoms held. Those are the states that were stable in r²SCAN or might become so, and the hybrid hasn't tested any other charge. The valence-band top is the perfect cell's highest level, moved by r²SCAN's step from its k-point to the true top, and the gap of 3.8 eV is DD-RSH-CAM's by our DFT code. These values leave out spin–orbit coupling, which narrows the ground state's gap by 0.20 eV. DD-RSH-CAM's share of exact exchange falls from 100% at short range to 25% at long range, which is the inverse of the crystal's electronic permittivity, and is half way between at 0.4 Å.", "As the Fermi level rises through the gap, the defect's charge goes from +2 to +1, then 0. (+2/+1) lies 2.57 eV above the valence-band top and 1.23 eV below the conduction-band bottom. (+1/0) lies 3.40 eV above the valence-band top and 0.40 eV below the conduction-band bottom. No negative state was found to be stable in the gap.", "Counting from the valence-band top, the study from r²SCAN+rVV10's energies, in HSE06's gap of 2.9 eV, has (+2/+1) at 2.08 eV; (+1/0) at 2.77 eV. That puts (+2/+1) 0.81 eV and (+1/0) 0.12 eV below HSE06's conduction-band bottom.", "At a charge of +2, it has 4 Te at 3.03 Å, where Na had 4 Te at 3.11 to 3.16 Å and 3 K at 3.61 to 3.72 Å. At a charge of +1, with one unpaired electron and 90% of the atoms' spin on one Nd, it has 4 Te at 3.10 to 3.15 Å and 2 K at 3.73 to 3.77 Å, where Na had 4 Te at 3.11 to 3.16 Å and 3 K at 3.61 to 3.72 Å. At a charge of 0, with two unpaired electrons and 76% of the atoms' spin on one Nd, it has 4 Te at 3.10 to 3.40 Å and 3 K at 3.56 to 3.80 Å, where Na had 4 Te at 3.11 to 3.16 Å and 3 K at 3.61 to 3.72 Å, and lies 0.4 Å off the site.", "The 4f electrons of Nd are held in the core, so any band edge, level or trapping that they would bring is left out. No run was made at a negative charge, since the search stops where PBEsol shows no level of the defect's own for more electrons, so such a state isn't ruled out.", "The remaining notes are on the crystal's structure and ground state.", "An estimate puts this formula's other structure higher. It rests on a stored DFT result in our DFT code's r²SCAN, shifted by a fit to the scale of our DFT code's r²SCAN+rVV10. Only the shift depends on a structure that a learned potential relaxed."]}, "run_times": {"this_property": ["Our DFT code, r²SCAN DFPT permittivity and Born charges with their ground state (12 atoms, 54 k-points, 360-point k-mesh for the field's response in a reduced basis): 4.0 min on 16 vCPUs (Intel Xeon).", "Our DFT code, RPA@r²SCAN dielectric matrix at one q-point with its ground state (12 atoms, 2 k-points, 1,661 empty bands, 150 eV screening cutoff): 56 s on 16 vCPUs (Intel Xeon).", "Our DFT code, DD-RSH-CAM single point (12 atoms, 45 k-points): 61 s on 16 vCPUs (AMD EPYC).", "Our DFT code, r²SCAN single point, 2 runs (12 atoms): 6 s (24 k-points) and 15 s (90 k-points) on 4 vCPUs (Intel Xeon).", "Our DFT code, r²SCAN single point with band energies (12 atoms, 24 k-points, bands at 54 k-points): 7 s on 16 vCPUs (Intel Xeon).", "Our DFT code, r²SCAN single point with band energies, 2 runs (12 atoms, bands at 4 k-points): 9 s (24 k-points) and 12 s (54 k-points) on 4 vCPUs (Intel Xeon).", "Our DFT code, HSE06 single point (12 atoms, 45 k-points): 58 s on 16 vCPUs (Intel Xeon).", "Our DFT code, r²SCAN DFPT Γ-point phonons, permittivity and Born charges with their ground state (12 atoms, 54 k-points, 360-point k-mesh for the field's response in a reduced basis): 7.0 min on 16 vCPUs (Intel Xeon).", "pydefect, finite-size charge corrections, 8 runs: 2 to 3 s each on 4 vCPUs (AMD EPYC), summing to 17 s.", "Its runs, timed or not, include those on the perfect crystal, and the semilocal search for the defect's structures."]}}